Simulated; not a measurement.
{"material": "amorphous B₅₂N₂₁H₁₇Si₁₀ at 1.729 g/cm³", "nominal_atomic_percent": {"B": 52.0, "H": 17.0, "N": 21.0, "Si": 10.0}, "how_its_cells_were_made": "Learned potentials (NEPs) cooled 6 melts of about 114 atoms (starting temperature 2800 to 3200 K) at 24 to 110 K/ps, at the stated density. Of several coolings of each, the amorphous one of lowest energy was annealed by the learned potential PET-MAD. The amorphous ones were 6 from NEP89. VASP, in r²SCAN+rVV10 without spin, then relaxed each glass's atoms at 0 K. Springs hindered gas molecules from forming while it was hot. The density is an input. So fast a quench leaves far more dangling bonds than a real film has, and the composition may really crystallise or unmix.", "cell": "Number 2 of 6. One cell's values scatter about the glass's.", "atoms_in_the_cell": {"B": 60, "H": 20, "N": 24, "Si": 12}, "structure": {"method": "A learned potential's quench, last relaxed in r²SCAN+rVV10 by our DFT code.", "cubic_cell_side_angstrom": 10.883, "positions_angstrom": {"B": [[5.1, 0.18, 6.15], [8.62, 4.11, 6.82], [1.33, 10.41, 0.39], [7.14, 4.63, 4.39], [10.64, 3.11, 8.88], [1.98, 8.07, 10.25], [8.82, 4.74, 5.16], [0.37, 1.03, 7.37], [3.17, 7.47, 0.45], [3.13, 6.06, 1.55], [6.93, 3.61, 7.01], [4.09, 5.98, 0.06], [8.14, 4.12, 0.17], [5.82, 6.31, 0.48], [6.0, 3.88, 5.47], [9.29, 3.11, 5.48], [2.89, 6.83, 9.4], [9.77, 4.42, 0.51], [10.49, 7.05, 8.05], [6.68, 2.89, 4.18], [2.37, 3.09, 5.3], [6.06, 0.81, 0.27], [7.27, 5.06, 6.07], [8.82, 2.96, 1.23], [7.22, 5.62, 10.6], [3.3, 5.21, 9.61], [9.88, 4.32, 9.72], [8.68, 5.75, 0.74], [8.8, 8.4, 10.08], [5.53, 0.72, 2.12], [0.04, 2.47, 5.12], [4.77, 5.34, 1.59], [2.46, 9.92, 5.8], [4.84, 7.66, 10.7], [4.38, 0.23, 4.55], [8.35, 3.55, 3.89], [0.23, 10.69, 5.24], [9.62, 2.23, 3.87], [9.27, 6.67, 3.73], [8.61, 6.79, 10.25], [9.21, 0.61, 3.75], [7.76, 5.98, 8.95], [4.85, 8.02, 2.65], [3.17, 7.69, 2.23], [5.82, 6.63, 2.23], [8.07, 1.98, 4.87], [10.67, 1.51, 0.64], [10.66, 3.71, 1.83], [2.17, 1.37, 5.37], [0.51, 9.35, 7.1], [10.14, 5.94, 10.66], [4.22, 8.7, 1.15], [8.78, 4.64, 8.39], [5.88, 8.01, 1.17], [7.39, 4.3, 9.35], [1.77, 5.29, 1.95], [8.16, 2.51, 6.46], [9.6, 6.0, 8.95], [6.58, 2.21, 5.92], [4.2, 6.4, 2.9]], "H": [[9.87, 9.51, 4.13], [6.03, 2.54, 3.26], [1.61, 6.11, 4.62], [3.32, 1.88, 9.23], [7.41, 0.55, 9.6], [0.24, 6.54, 0.11], [4.01, 5.97, 4.02], [3.27, 10.55, 8.26], [9.96, 7.52, 3.22], [1.53, 2.6, 1.22], [8.61, 6.15, 1.86], [1.64, 7.24, 9.26], [8.99, 9.92, 1.4], [2.44, 4.42, 9.97], [6.86, 8.68, 1.1], [8.68, 7.56, 6.06], [1.7, 0.68, 2.0], [4.95, 4.17, 1.74], [2.25, 8.16, 2.82], [5.14, 8.69, 3.59]], "N": [[1.08, 9.63, 5.76], [9.29, 3.22, 2.77], [4.59, 0.25, 3.15], [0.34, 0.43, 10.76], [9.97, 10.47, 4.44], [1.03, 3.55, 4.99], [0.25, 10.57, 7.89], [1.27, 9.26, 10.31], [9.85, 5.65, 4.56], [0.2, 2.19, 8.11], [2.92, 0.23, 5.02], [6.29, 3.53, 8.4], [0.63, 1.18, 5.76], [0.71, 4.75, 2.54], [5.81, 1.25, 6.78], [9.22, 9.56, 9.7], [6.85, 0.64, 1.53], [4.74, 0.92, 0.87], [0.54, 2.48, 1.39], [2.06, 10.72, 1.57], [0.21, 8.07, 7.57], [6.46, 0.86, 9.76], [4.14, 2.33, 8.87], [9.23, 1.61, 0.8]], "Si": [[6.4, 6.78, 7.74], [7.25, 6.44, 3.54], [4.06, 3.96, 6.01], [3.76, 10.57, 1.59], [5.7, 1.77, 8.52], [7.23, 7.28, 5.74], [4.47, 7.85, 8.63], [0.58, 5.11, 4.27], [10.77, 10.16, 9.57], [4.34, 4.01, 8.47], [8.52, 0.38, 1.82], [3.96, 9.7, 7.21]]}}, "density": {"method": "It's an input.", "g_per_cm3": 1.73}, "pressure": {"method": "The static pressure at that density, in r²SCAN+rVV10 by our DFT code.", "known_error": "It was within 1.5 GPa of VASP's in 19 films. It depends on the quench, and isn't a prediction of a deposited film's stress.", "gpa": -1.5}, "thermal_conductivity": {"method": "Calculated by the harmonic theory of Allen and Feldman, in r²SCAN+rVV10 without spin, by our plane-wave PAW DFT code. That relaxed the cell's atoms again at its volume, to 0.003 eV/Å, and found its force constants by perturbation theory, at 500 eV and the k-point (¼, ¼, ¼). They were interpolated to 4×4×4 wavevectors, with the long-ranged forces of the Born charges. A mode's diffusivity sums its couplings to the others by the heat flux, and we gave that sum's delta function a Gaussian's standard deviation of 1.9 meV, which is four spacings of the lower half of the modes. The modes have Bose–Einstein statistics, and the structure is frozen at every temperature. Anharmonicity, the long free paths of sound waves, any electrons' heat and a film's interfaces are left out.", "known_error": "It failed its check, and can read far too low. For 17 films of silicon nitride, silicon and carbon at room temperature, it gave a median 0.7 of the measured value, and 0.4 to 1.0 for eight in ten. It told them apart no better than one constant does. Hydrogenated silicon came out at a third of the measured value, and a bulk diamond-like carbon at under a tenth. Three carbon films read 0.8 to 1.5 at room temperature, and 0.4 to 0.9 at 100 K.", "at_300_k_w_per_m_k": 0.678, "along_x_y_and_z_at_300_k_w_per_m_k": [0.67, 0.622, 0.742], "by_temperature_w_per_m_k": {"100 K": 0.291, "150 K": 0.429, "200 K": 0.535, "250 K": 0.616, "300 K": 0.678, "400 K": 0.762, "500 K": 0.813, "600 K": 0.846}}, "dielectric_response": {"method": "Perturbation theory in r²SCAN+rVV10 by our DFT code, on a shifted 2×2×2 mesh, with the ions' part from the harmonic modes at Γ. One soft mode can dominate that part in a cell.", "known_error": "These weren't checked against measurements, and defect levels in a quenched cell's gap can inflate them. In 16 cells the electronic constant was a median 7% above that of a method in VASP, and the static one 11%.", "electronic_dielectric_constant": 5.55, "static_dielectric_constant": 7.37, "mean_born_charges_e": {"B": 0.57, "H": -0.2, "N": -2.17, "Si": 1.83}}, "run_times": ["r²SCAN+rVV10 relaxation, perturbation theory with a field and Allen–Feldman sums in our DFT code (116 atoms): 777 s on 16 vCPUs (AMD EPYC)."]}